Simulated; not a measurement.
{"formula": "WSe2", "space_group": "P6_3/mmc", "property": "point defect", "of": {"defect": "Ti on W's site"}, "method": {"name": "HSE06 supercell at one k-point, with the atoms relaxed from where r²SCAN+rVV10 left them after a search in PBEsol, and corrected for its size", "program": "VASP 6.6.1, with our DFT code for the band gap and the permittivities, and pydefect 0.10.1 for the correction", "known_error": "Twelve levels of V to Ni in five semiconductors, none an oxide or halide, lay 0.2 eV too near the valence band on average and up to 0.75; those tests had no relaxation in the hybrid. This method failed a later check on 3d metals on a host atom's site, though it would have passed without the cases in Ge. It missed 10 of 29 measured levels, and we allowed at most a fifth. With each missed one put at a band edge, it was off by 22% of the gap on average, and a guess of mid-gap by 22%. That leaves out 16 more, which it hadn't settled or hadn't been run for. Of the 14 in hosts other than Ge it missed 1, and was off by 9%, against that guess's 22%."}, "notes": ["Charges from +2 to −2 were calculated, in a supercell of 54 atoms whose images lie 9.9 Å apart. There, at one mean-value k-point, away from Γ, VASP relaxed 21 defect structures with PBEsol, and then, with r²SCAN+rVV10, the best at each charge that the defect held. A relaxation stops, often at its first step in the second functional, once it is predicted to gain under 4 meV more in the first or 8 meV in the second, and that gain is counted. One that runs out of steps may have up to 50 meV left. The size correction (after Kumagai and Oba) uses a static permittivity of 6.4 to 14.6 by axis.", "Each charge's spin was chosen at a k-point that splits degenerate levels, and in PBEsol unless another came close there, so a higher one may be the true one. An electron that might trap itself beside it wasn't sought. Only the nearest neighbours are listed, so longer bonds may be left out.", "The remaining notes are on the crystal's structure and ground state.", "The gap in r²SCAN+rVV10 is typically 20 to 30% too narrow, by our tests."], "values": {"stable_charges": null, "transition_levels": null}, "structure": {"cell": {"a": 3.3, "c": 13.149}, "sites": [["W", "2c", "1/3", "2/3", 0.25], ["Se", "4f", "1/3", "2/3", 0.6233]], "relaxed_in": "r²SCAN+rVV10", "starting_structure": "a measured one from the Crystallography Open Database"}, "ground_state": {"method": "r²SCAN+rVV10", "program": "our DFT code", "energy_above_hull_meV_per_atom": 0, "magnetic_order": "none"}, "notes_on_the_results": {"notes": ["The defect's levels aren't settled, since not every starting structure settled in the search for a distortion that traps a hole there. What follows is what came out all the same, and none of it is settled.", "VASP then relaxed the perfect cell and five of the defect's structures in HSE06, on the same lattice but without dispersion forces. The perfect cell's atoms moved by up to 0.02 Å, which gained 0.13 eV, and the defect's structures were given the same moves beforehand. The valence-band top is the perfect cell's highest level, moved by r²SCAN's step from its k-point to the true top. The gap of 1.52 eV is HSE06's by our DFT code on r²SCAN's structure, plus the 0.02 eV by which relaxing widened it at the cell's k-point. These values leave out spin–orbit coupling, which narrows the ground state's gap by 0.08 eV.", "As the Fermi level rises through the gap, the defect's charge goes from 0 to −1, then −2. (0/−1) lies 0.33 eV above the valence-band top and 1.19 eV below the conduction-band bottom. (−1/−2) lies 0.94 eV above the valence-band top and 0.58 eV below the conduction-band bottom.", "Counting from the valence-band top, the study from r²SCAN+rVV10's energies, in HSE06's gap of 1.50 eV on r²SCAN's structure, has (0/−1) at 0.34 eV; (−1/−2) at 0.86 eV.", "At a charge of 0, it has 6 Se at 2.51 Å, where W had 6 Se at 2.52 Å. At a charge of −1, with one unpaired electron and 85% of the atoms' spin on one Ti and six W, it has 6 Se at 2.52 Å, where W had 6 Se at 2.52 Å. At a charge of −2, it has 6 Se at 2.51 Å, where W had 6 Se at 2.52 Å.", "The defect's own relaxation in HSE06 gained 0.01 eV at +2, 0.01 eV at +1, 0.00 eV at 0, 0.00 eV at −1 and 0.00 eV at −2.", "At a charge of −2 the defect can capture a hole from the valence-band top, which frees 0.94 eV. Its luminescence isn't settled, since its levels aren't, so these numbers are only for information. The atoms then move, by 0.7 amu^½ Å in mass-weighted distance, and give 0.02 eV to phonons, so the emission peaks at 0.92 eV. They relax too little within the cell for the phonons' energy to be told from noise, but by a classical estimate the band is 0.08 eV wide at half its height at 300 K. As it came, that energy is 24 meV, for a Huang–Rhys factor of 0.8, which is only for information. The two states' parabolas cross 10.6 eV up, which is the classical barrier to capture without light. Any error in HSE06's gap passes into these energies.", "Where Ti has a partly filled d or f shell, its levels are less sure, since its starting structures and spins come from semilocal functionals, and a hybrid too can misplace such a shell. Not every starting structure settled in the search for a distortion that traps a hole at a charge of 0, so a lower state at a charge of +1 may have been missed.", "No functional gave this defect settled charges or levels, so there are none to compare. The defect wasn't calculated in DD-RSH-CAM.", "Across a series of dopants on W's site in this crystal, r²SCAN+rVV10, HSE06 and DD-RSH-CAM mostly agree on the trend of the levels that all three give as values. Among 15 dopants, 109 pairs of those levels have the same charges and lie at least 5% of the gap apart in some functional, and all three put 108 of these pairs in the same order. That leaves out any level that one of them doesn't settle, on which they may agree less. On whether a dopant can turn positive, negative, both or neither anywhere in the gap, they agree for 13 of the 15 whose stable charges all three give."]}, "run_times": {"this_property": ["Our DFT code, r²SCAN single point, 2 runs (6 atoms): 4 s (363 k-points) and 6 s (98 k-points) on 4 vCPUs.", "Our DFT code, r²SCAN single point with band energies, 3 runs (6 atoms): from 4 s (98 k-points, bands at 27 k-points) to 15 s (243 k-points, bands at 4 k-points) on 4 vCPUs, summing to 28 s.", "Our DFT code, HSE06 single point with band energies (6 atoms, 128 k-points, bands at 3 k-points): 21 s on 16 vCPUs (AMD EPYC).", "Our DFT code, r²SCAN DFPT Γ-point phonons, permittivity and Born charges with their ground state (6 atoms, 128 k-points, further k-points of its own for the field's response): 44 s on 4 vCPUs (AMD EPYC 9R45).", "pydefect, finite-size charge corrections, 27 runs: 2 to 3 s each on 4 vCPUs (Intel Xeon), summing to 56 s.", "Its runs, timed or not, include those on the perfect crystal, and the semilocal search for the defect's structures."]}}